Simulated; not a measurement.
{"step": "MoBr* + H* → Mo* + HBr*", "face": "β-Mo₂N(001)", "about": "Part of a network of reactions for the thermal atomic layer deposition of Mo2N on itself. The slab was cut from the crystal at rev-vdW-DF2's lattice (a = 4.244, c = 7.987 Å), and is 10.3 Å thick, with its lowest 67% of atoms held and Mo and N outermost. In rev-vdW-DF2 it had the lowest surface energy of 12 endings with the film's own formula, of 8 low-index faces that aren't polar, each in its smallest cell. In rev-vdW-DF2's tests of this slab with Cl, CO and an adatom, a finer k-mesh than the energies' moved an energy of adsorption by up to 0.03 eV (1.3%), a wider cell (where the site was the same) by 0.01 eV (0.4%), and more held layers by 0.01 eV (0.6%), where the percentages are of those energies' mean size. In rev-vdW-DF2 3.5% of the bulk crystal's phonon modes are imaginary, down to 125i cm⁻¹, so it may distort, though this slab didn't. By that functional's static energies this ending would take up more N wherever the film is stable, so a lone fragment here binds to a face that would probably be partly covered. Vibrations are taken on a rigid slab, so by the reduced mass the stretch of a bond to one of its N, other than H's, can be a quarter or more too low. The film is taken to be this form of the crystal, though it may grow in another, or be amorphous.", "method": "Plane-wave PAW DFT in our DFT code. rev-vdW-DF2 made the structures and vibrations, from starts that learned potentials proposed, and r²SCAN+rVV10, optB88-vdW and RPBE are single points on those structures. optB88-vdW is close kin to rev-vdW-DF2, so their agreement shows little, and RPBE has no dispersion, so it binds large fragments too weakly. A star marks what is adsorbed. Each fragment is alone in its cell on a clean face, where a film that grows is crowded and rough. Energies are electronic, with no zero-point energy unless they say so. The slab is Mo72N36, with its lowest 72 atoms held, in a cell of 1.08 nm² by 25 Å, with a dipole correction. Its k-mesh is 2×2 shifted for structures and 3×3 shifted for energies, which are extrapolated from a Gaussian smearing of 0.2 eV. Each energy had a search for lower electronic states. rev-vdW-DF2's also tested for a magnet, and the other methods have spin only where it found one. Wavenumbers are with the slab held still, so by the reduced mass the stretch of a bond to one of its atoms is too low, by up to about half where that atom is much the lighter. Reactants and products are each at their lowest found, and apart, from runs that aren't among those timed here. Atoms count as bonded within 1.22 times the sum of their covalent radii plus 0.1 Å, and hollows of different stacking aren't told apart.", "search": "The learned potential PET-MAD began 36 scans and 80 guesses with the bonds half made, and refined the lowest. DFT tried 1 of the lowest paths, and a lower one may exist. Moves between sites and conformers are taken to be faster than the step. One calculator jumped between all these structures, which is the likely cause of any warning on its trajectory's energy.", "known_errors": ["Against 15 barriers of small molecules on Ru, Rh, Ir and NiAl, derived from measurements (three are those of functionals that match molecular beams, one of them RPBE), the mean absolute error was 0.41 eV (46% of the mean size) in rev-vdW-DF2, 0.50 (55%) in r²SCAN+rVV10, 0.35 (39%) in optB88-vdW and 0.16 (18%) in RPBE. On average rev-vdW-DF2 put the 7 from the gas 0.56 eV (77%) too low, the 5 splittings on the surface 0.29 eV (31%) too low and the 3 recombinations 0.28 eV (22%) too high. In rev-vdW-DF2, 29 differences between them of over 0.2 eV (0.87 on average) were 58% off, and 86% had the right sign. So rev-vdW-DF2 missed our pass mark (0.2 eV and 25%, with differences under 50% off and 85% right in sign). RPBE met it. Trends between faces are barely tested. No measured case had a halogen, a precursor or a large ligand, or was on Mo or a silicide.", "In all 26 whole reactions that were checked against tabulated enthalpies (of metal halides, carbonyls and RuO₄), all four methods put the way from the gaseous precursor to the film too far uphill, by a mean 1.6 to 1.9 eV a molecule (47% to 57% of the mean size). Their spread doesn't show this error, and how it's shared among the steps is unknown.", "A random 162 steps were searched again on PET-MAD alone, about three times as hard and from another seed. In rev-vdW-DF2 its top was over 0.1 eV lower (about 14% of a typical barrier) in 24, and that much higher in 11. Only 10 of the lower ones were converged saddles that lead to the products, and those were at most 0.5 eV lower.", "As a test of the program alone, VASP made r²SCAN+rVV10 single points on the same structures for 1099 steps of smaller fragments without spin. Its barriers differed from our DFT code's by a mean 0.004 eV (0.6% of their mean size), and by at most 0.03."], "outcome": "On the lowest proposed path DFT found no saddle, and its products relaxed straight back to the reactants. The path may rise further, so the barrier is a lower bound for it. The top is no stationary point: DFT relaxed it with its reacting coordinates held where PET-MAD's path was highest, and with springs on any other bond within the adsorbate that was about to part.", "reaction_energy_eV": {"rev-vdW-DF2": 2.4, "r²SCAN+rVV10": 2.65, "optB88-vdW": 2.36, "RPBE": 2.54, "range": "0.29 eV, 12% of their mean size (0.29 eV without RPBE)", "signs": "agree"}, "in_rev-vdW-DF2": {"apart": {"MoBr*": "Mo to 5 Mo", "H*": "H to 4 Mo", "Mo*": "Mo to 5 Mo", "HBr*": "Br to 1 Mo"}, "along_the_path": {"before": {"eV_against_the_top_on_the_structures_mesh": -2.33, "parting_Mo1–Br2_Å": 2.64, "forming_Br2–H3_Å": 3.99, "bonded": "Mo to 3 Mo and 1 N; Br to 1 Mo; H to 4 Mo"}, "top": {"eV_against_the_top_on_the_structures_mesh": 0.0, "parting_Mo1–Br2_Å": 4.59, "forming_Br2–H3_Å": 1.47, "bonded": "Mo to 3 Mo and 1 N; Br to 1 Mo"}}, "at_the_top": {"bonds_to_the_slab_Å": {"Mo1–N(s)": [1.98], "Mo1–Mo(s)": [2.24, 2.82, 2.86], "Br2–Mo(s)": [2.86]}, "own_bonds_Å": {"Br2–H3": 1.47}, "bader_charge_e": 0.01, "bader_charges_e": {"Mo1": 0.23, "Br2": -0.25, "H3": 0.03}, "work_function_eV": {"clean": 4.15, "with_it": 3.92}, "d_band_centre_of_the_bonded_atoms_when_clean_eV": -0.32, "largest_move_of_a_slab_atom_Å": 0.33, "wavenumbers_cm-1": "544i 329i 43 49 73 84 155 265 1902", "structure_Å": "Mo1 0.00 0.00 1.46; Br2 -4.28 1.20 2.58; H3 -5.07 1.75 1.47; Mo(s) -1.01 0.96 -0.29; N(s) 0.79 -0.85 -0.14; Mo(s) 2.08 0.90 -0.21; Mo(s) -0.95 -2.12 -0.21; Mo(s) -4.00 0.89 -0.25"}}, "doubts": ["Some of these results are doubtful; see the notes after them."], "notes_on_the_results": {"doubts": ["The top had the program's warning on its electronic state: density in vacuum."]}, "run_times": ["a search for a fragment's poses with the learned potential PET-MAD (110 atoms): 326 s on 16 vCPUs (Intel Xeon).", "a search for a step's saddles with the learned potential PET-MAD (111 atoms): 1,489 s on 16 vCPUs (AMD EPYC).", "rev-vdW-DF2 search for a saddle and its ends in our DFT code, with the learned potential PET-MAD choosing the steps (111 atoms): 1,031 s on 16 vCPUs (AMD EPYC).", "rev-vdW-DF2 relaxation of a slab in our DFT code (108 atoms): 56 s on 16 vCPUs (AMD EPYC).", "rev-vdW-DF2 single point on a slab in our DFT code, with a search for lower electronic states, 3 runs (108 to 111 atoms): 35 to 786 s each on 16 vCPUs (AMD EPYC, Intel Xeon).", "r²SCAN+rVV10 single point on a slab in our DFT code, with a search for lower electronic states, 2 runs (108 to 111 atoms): 332 to 1,051 s each on 16 vCPUs (Intel Xeon).", "optB88-vdW single point on a slab in our DFT code, with a search for lower electronic states, 2 runs (108 to 111 atoms): 73 to 247 s each on 16 vCPUs (AMD EPYC, Intel Xeon).", "RPBE single point on a slab in our DFT code, with a search for lower electronic states, 2 runs (108 to 111 atoms): 93 to 180 s each on 16 vCPUs (AMD EPYC, Intel Xeon).", "rev-vdW-DF2 force constants of an adsorbate by finite differences in our DFT code (111 atoms): 621 s on 16 vCPUs (AMD EPYC)."]}